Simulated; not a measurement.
{"formula": "Na2CuPS4", "space_group": "I-4", "property": "relaxed structure and formation energy", "method": {"name": "r²SCAN", "program": "dft", "known_error": "On compounds other than oxides and halides in our tests, it missed measured formation enthalpies by 0.06 eV per atom and volumes by 1.6% on average. Its competing phases and elements may have used any of our builds. Put on one zero, their energies agreed within 0.13 meV per atom in nine of ten, but about one magnetic run in fifty ended in another state."}, "notes": ["A learned potential took the relaxation's first steps, and DFT finished it. No distortion of lower symmetry was looked for, except any that an order of spins or orbitals brings, so the crystal may be unstable against one.", "The hull is built from a list of measured and predicted phases of these elements, in the same method. Most of those were relaxed by a learned potential and then loosely by DFT, which in a few left the potential's cell as it was.", "In our tests the cohesive energies of 22 transition metals missed by 0.4 eV per atom on average, and a compound carries its elements' errors in proportion.", "A label such as Na1 counts that element's sites, in the structure's order.", "The formation energy is relative to bcc Na, fcc Cu, black P (measured enthalpies usually start from red P or else from white P, which lies higher) and orthorhombic S₈.", "Our list of phases has no other structure of this formula, so none was compared.", "r²SCAN puts Cu's and Ag's filled d levels too high, so such a compound's gap is typically 0.6 to 1.1 eV too narrow, and can close."], "values": {"formation_energy_eV_per_atom": -0.807, "energy_above_hull_meV_per_atom": 24, "cohesive_energy_eV_per_atom": 3.46, "band_gap_eV": 2.46, "gap_is_direct": false, "least_direct_gap_eV": 2.5, "density_g_per_cm3": 2.67, "volume_Å3_per_atom": 20.92, "magnetic_order": "none", "dimensions_of_bonding": 3, "is_polar": false, "nearest_neighbours_Å": {"P–S": 2.06, "Cu–S": 2.29, "Na–S": 2.73}, "neighbours": {"Na1": "4 S at 2.73 Å [NaS₄, with angles of 97 and 140°]", "Na2": "8 S (4 at 3.04 and 4 at 3.43 Å) [distorted NaS₈ triangular dodecahedron]", "Cu": "4 S at 2.29 Å [CuS₄, with angles of 99 and 132°]", "P": "4 S at 2.06 Å", "S": "1 P at 2.06 Å, 1 Cu at 2.29 Å (P–S–Cu 121°) and 3 Na (1 at 2.73, 1 at 3.04 and 1 at 3.43 Å)"}, "shortest_distances_of_other_pairs_Å": {"Na–Na": 3.8, "Na–Cu": 3.8}, "lowest_mixture_of_other_formulas": [{"formula": "Na4P2S6", "space_group": "C2/m", "share_of_atoms": 0.75, "formation_energy_eV_per_atom": -1.012, "structure_is_from": "the Materials Project"}, {"formula": "CuS", "space_group": "R-3m", "share_of_atoms": 0.25, "formation_energy_eV_per_atom": -0.293, "structure_is_from": "our own calculations"}], "energy_above_that_mixture_meV_per_atom": 24}, "structure": {"cell": {"a": 6.404, "c": 8.164}, "sites": [["Na", "2a", 0, 0, 0], ["Na", "2c", 0, 0.5, 0.25], ["Cu", "2b", 0, 0, 0.5], ["P", "2d", 0, 0.5, 0.75], ["S", "8g", 0.1626, 0.2834, 0.613]], "relaxed_in": "r²SCAN", "before_relaxation": {"source": "a calculated one from the Alexandria database", "space_group": "I-4", "cell": {"a": 6.385, "c": 8.469}, "sites": [["Na", "2a", 0, 0, 0], ["Na", "2c", 0, 0.5, 0.25], ["Cu", "2b", 0, 0, 0.5], ["P", "2d", 0, 0.5, 0.75], ["S", "8g", 0.1635, 0.2816, 0.6166]]}}, "notes_on_the_results": {"notes": ["Through its 4 S, Na1 shares edges with 4 Na, and corners with 4 Cu and 4 P. Through its 8 S, Na2 shares edges with 4 Na, 4 Cu and 2 P, and corners with 8 Na and 4 P. Through its 4 S, Cu shares edges with 4 Na, and corners with 4 Na and 4 P. Through its 4 S, P shares edges with 2 Na, and corners with 8 Na and 4 Cu.", "The CuS in the mixture lies 8 meV per atom below a measured form, which is in space group P6_3/mmc (COD 9009723).", "No moments survive from a start with parallel spins.", "The band gap is indirect, from the zone-boundary point k = (0.5, 0, 0.5) to a point near k = (0.19, 0.05, 1). The least direct gap lies at a point near k = (0.19, 0.05, 1). Here k is in the reciprocal axes of the conventional cell."]}, "run_times": {"relaxation_and_ground_state": ["The learned potential PET-MAD, first guess at the structure, which DFT may not use (8 atoms): 21 s on 4 vCPUs (Intel Xeon).", "r²SCAN single point, 2 runs (8 atoms): 14 s (4×4×4 k-mesh, spin-polarised) and 16 s (6×6×6 k-mesh) on 4 vCPUs (Intel Xeon).", "r²SCAN relaxation (8 atoms, 4×4×4 k-mesh, 6 steps): 15 s on 4 vCPUs (Intel Xeon).", "r²SCAN single point with band energies, 3 runs (8 atoms, 4×4×4 k-mesh): from 7 s (bands at 15 k-points) to 15 s (bands at 75 k-points) on 4 vCPUs (Intel Xeon), summing to 33 s.", "Together these used 6.6 vCPU-minutes."]}}